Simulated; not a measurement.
{"formula": "Zn3GaAlSe6", "space_group": "R3", "property": "point defect", "of": {"defect": "Mg on Al's site"}, "method": {"name": "r²SCAN supercell at one k-point, searched from several starting structures in PBEsol, corrected for its size, and set against HSE06's band edges", "program": "VASP 6.6.1, with our DFT code for the band edges and the permittivity, and pydefect 0.10.1 for the correction", "known_error": "Twenty-four acceptors' levels were 0.26 eV from measured ones on average, and mostly too deep, and localised holes were up to 0.8 eV too deep; formation energies were 0.5 eV off for Schottky and Frenkel pairs, nearly all in halides, and a like calculation of neutral oxygen vacancies was 0.8 eV off."}, "notes": ["Charges from +1 to −1 were calculated, in a supercell of 55 atoms whose images lie 10.2 Å apart. There, at one mean-value k-point, away from Γ, VASP relaxed ten defect structures with PBEsol, and then, with r²SCAN, the best at each charge that the defect held. A relaxation stops, often at its first step in the second functional, once it is predicted to gain under 4 meV more in the first or 8 meV in the second, and that gain is counted. One that runs out of steps may have up to 50 meV left. The size correction (after Kumagai and Oba) uses a static permittivity of 9.0 to 9.7 by axis.", "The remaining notes are on the crystal's structure and ground state.", "The gap in r²SCAN is typically 20 to 30% too narrow, by our tests."], "caution": "Some of these results are doubtful; see the notes after them.", "values": {"host_band_gap_eV": 2.58, "stable_charges": [0, -1], "further_charges_may_be_stable": true, "transition_levels": [{"charges": "0/-1", "above_valence_band_eV": 0.45, "below_conduction_band_eV": 2.13, "kind": "hole localised at the defect"}], "formation_energy_with_fermi_level_at_valence_band_top_eV": {"+1": 1.71, "0": 0.86, "-1": 1.32}, "formation_energy_with_fermi_level_in_mid_gap_eV": 0.03, "growth_for_these_energies": {"favours_the_defect": "most", "chemical_potentials_from_elements_at_0_K_eV": {"Mg": -2.91, "Al": -2.57}, "in_equilibrium_with": ["the phases into which the crystal would decompose, in its place", "solid ZnSe from the Materials Project", "solid ZnAl₂Se₄ from the Materials Project", "solid MgSe from the Materials Project", "solid MgSe₂ from the Materials Project"]}, "unpaired_electrons": {"0": 1, "-1": 0}, "capture_of_a_carrier": {"charge_before": 0, "captures": "electron", "zero_phonon_line_eV": 2.13, "relaxation_energy_eV": 0.47, "mean_phonon_energy_meV": 19, "huang_rhys_factor": 25.4, "classical_barrier_to_nonradiative_capture_eV": 1.44, "emission_peak_if_radiative_eV": 1.65, "emission_width_at_300_K_eV": 0.38}}, "structure": {"cell": {"a": 6.867, "c": 19.354}, "sites": [["Zn", "9b", 0.0057, 0.3154, 0], ["Ga", "3a", 0, 0, 0.1647], ["Al", "3a", 0, 0, 0.5006], ["Se", "3a", 0, 0, 0.2907], ["Se", "3a", 0, 0, 0.6261], ["Se", "3a", 0, 0, 0.9478], ["Se", "9b", 0.0005, 0.3363, 0.127]], "relaxed_in": "r²SCAN", "starting_structure": "a calculated one, made by putting other elements into a structure from the Materials Project or the Crystallography Open Database and relaxing it with the learned potential PET-OMat"}, "ground_state": {"method": "r²SCAN", "program": "our DFT code", "energy_above_hull_meV_per_atom": 22, "magnetic_order": "none"}, "notes_on_the_results": {"notes": ["Aligned by the mean electrostatic potential, HSE06's valence-band top lies 0.32 eV below r²SCAN's, and its conduction-band bottom 0.18 eV above r²SCAN's, whose gap is 2.09 eV with the supercell's settings. Unless it is said below, a deep level stays put while those edges move, so its depth changes by that edge's shift.", "At the level (0/−1) the hole is localised on a single Se (one with 3 Zn neighbours). Its energy is taken from the orbital that it empties, in the distorted cell with that orbital filled, since r²SCAN would spread it out, and moves with the valence-band top from r²SCAN to HSE06. It isn't known whether the defect can turn positive, since no starting structure put a second hole into the first one's distortion.", "At a charge of −1, it has 4 Se at 2.55 Å, where Al had 4 Se at 2.41 Å. At a charge of 0 the defect has the localised hole. 50% of its orbital is on one Se, with 20% on another Se nearby. The first Se's 3 bonds to Zn, of 2.38 Å, lengthen by 0.04 Å. The Se moves 0.35 Å relative to those neighbours.", "These energies put the crystal 22 meV per atom above its competing phases of other formulas, which is within the functional's error, so it is taken as level with them, which narrows the chemical potentials' range or fixes them.", "At a charge of 0 the defect can capture an electron from the conduction-band bottom, which frees 2.13 eV. The atoms then move, by 4.7 amu^½ Å in mass-weighted distance, and give 0.47 eV to phonons, so the emission peaks at 1.65 eV. Of that relaxation, 0.11 eV is the correction for the cell's size, mostly for the ions' polarisation beyond it. The motion and its forces are only those within the cell. By the forces that set off that motion, the phonons' mean energy is 19 meV, and so the Huang–Rhys factor is 25. That makes the band 0.22 eV wide at half its height in the cold, and 0.38 eV at 300 K. The two states' parabolas cross 1.4 eV up, which is the classical barrier to capture without light. Any error in HSE06's gap passes into these energies. Stiff modes rule the phonons' mean energy, so the Huang–Rhys factor is a lower bound. In our tests in GaN, this method's emission peaks were 0.15 to 0.9 eV too low.", "With the Fermi level less than 1.26 eV below the conduction-band bottom its energy is below zero, so it would form until it had pushed the Fermi level back.", "Only the nearest neighbours are listed, so longer bonds may be left out. HSE06 often makes so wide a gap too narrow, by a few tenths of an eV or, in the widest, by over 2 eV, so levels may lie further from one edge or both than is given, and one just inside the true gap may be missed. The edges' error also passes into the formation energies of charged states, and of those with a shallow or localised carrier."]}, "run_times": {"this_property": ["Our DFT code, r²SCAN single point (11 atoms, 50 k-points): 6 s on 4 vCPUs (AMD EPYC).", "Our DFT code, HSE06 single point with band energies (11 atoms, 50 k-points, bands at 2 k-points): 2.1 min on 16 vCPUs (Intel Xeon).", "Our DFT code, r²SCAN single point with band energies (11 atoms, 81 k-points, bands at 4 k-points): 8 s on 4 vCPUs (AMD EPYC).", "Our DFT code, r²SCAN DFPT Γ-point phonons, permittivity and Born charges with their ground state (11 atoms, 4×4×4 k-mesh, further k-points of its own for the field's response): 84 s on 16 vCPUs (AMD EPYC).", "pydefect, finite-size charge corrections, 13 runs: 2 to 6 s each on 4 vCPUs, summing to 32 s.", "Its runs, timed or not, include those on the perfect crystal, and any on an element, but not those behind its hull of competing phases."]}}